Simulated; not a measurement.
{"formula": "MnN2F2", "space_group": "C2/m", "property": "Bader charges", "method": {"name": "r²SCAN+rVV10, with Bader's analysis of the density", "program": "our DFT code", "known_error": "In our tests on over 100 crystals, our DFT code's and VASP's mean charges of an element differed by 0.01 e in the median, and by about 0.3 e at most, in perchlorates, where our DFT code's match a calculation with all the electrons."}, "notes": ["A Bader charge is not an oxidation state: in a salt it's usually smaller, and in an alloy it also counts how the atoms share the space.", "Our own script averages the atoms' charges, and gives any maximum of the density on a bond between two like atoms of a non-metal or metalloid to those atoms.", "The remaining notes are on the crystal's structure and ground state.", "Without a U, the gap in r²SCAN+rVV10 of a compound with moments on an open d shell can be several times too narrow.", "r²SCAN+rVV10 can choose the wrong magnetic order, or give one to a crystal that really has none."], "caution": "The crystal's structure or ground state is in some doubt; see the notes after the results.", "structure": {"cell": {"a": 5.784, "b": 3.336, "c": 7.535, "beta": 93.8}, "sites": [["Mn", "2a", 0, 0, 0], ["N", "4i", 0.0194, 0, 0.43], ["F", "4i", 0.3229, 0, 0.8776]], "relaxed_in": "r²SCAN+rVV10", "starting_structure": "a calculated one from the Alexandria database"}, "values": {"mean_charges_e": {"Mn": 1.63, "N": 0.0, "F": -0.82}, "mean_basin_volumes_Å3": {"Mn": 10.4, "N": 16.3, "F": 14.7}}, "ground_state": {"method": "r²SCAN+rVV10", "program": "our DFT code", "energy_above_hull_meV_per_atom": 70, "magnetic_order": "ferromagnetic", "kind_of_order_is_decided_in_this_method": false}, "notes_on_the_results": {"notes": ["The remaining notes are on the crystal's structure and ground state.", "The magnetic order is undecided, since the lowest states are too close to rank with confidence."]}, "run_times": {"this_property": ["Our DFT code, r²SCAN+rVV10 single point with Bader charges (5 atoms, 484 k-points, spin-polarised): 39 s on 4 vCPUs (AMD EPYC)."]}}